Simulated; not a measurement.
{"formula": "Sn6SbSe3S2", "space_group": "C2/m", "property": "orbital make-up of the electronic states", "method": {"name": "r²SCAN+rVV10, with Löwdin's projections of the states", "program": "our DFT code", "known_error": "In our tests on 61 crystals, our DFT code and VASP agreed within 0.05 eV on a centre and 1 point on a share nine times in ten, but another choice of orbitals often changes a share by 10 to 60% of itself, and typically moves a centre by 0.1 eV, or by 0.3 for an early metal's d and 0.7 for a metal's p."}, "notes": ["Our DFT code projects the states on free atoms' orbitals, made orthogonal by Löwdin's method, and our own script averages over energy, so counts and shares are approximate.", "A shell's centre is the mean energy of the middle 80% of its filled states, over all its element's atoms, and its marks are the means around their 10% and 90% points. Its count includes its share of the bonds, so a formally empty shell has one too.", "Energies are from the Fermi level, and states are counted down to −17 eV. A shell may have gaps between its marks, so its centre is a mean and needn't be a level. Weight in a distant band can pull a mark far out, and the centre too.", "Densities of states are of both spins, and are converged to about 5%, except beside narrow peaks and in dips. Those at the Fermi level are averaged over about 0.1 eV, so beside a steep edge they take in its tail.", "The rest of the states lies in shells that aren't named, such as most elements' outer s, or in no orbital, as between the atoms.", "These states are calculated without spin–orbit coupling, which would split Sb 5p, Se 4p and Sn 5p."], "values": {"filled_shells": {"Sn 5s": {"electrons_per_atom": 1.8, "centre_eV": -6.17, "lower_mark_eV": -9.4, "upper_mark_eV": -1.0}, "Sn 5p": {"electrons_per_atom": 1.8, "centre_eV": null, "lower_mark_eV": null, "upper_mark_eV": -1.0}, "Sb 5s": {"electrons_per_atom": 1.6, "centre_eV": -9.42, "lower_mark_eV": -10.5, "upper_mark_eV": -5.0}, "Sb 5p": {"electrons_per_atom": 3.5, "centre_eV": -3.01, "lower_mark_eV": -7.6, "upper_mark_eV": -0.5}, "Se 4p": {"electrons_per_atom": 4.5, "centre_eV": -3.41, "lower_mark_eV": -6.8, "upper_mark_eV": -1.2}, "S 3p": {"electrons_per_atom": 4.6, "centre_eV": -3.51, "lower_mark_eV": -6.7, "upper_mark_eV": -1.4}}, "states_at_the_fermi_level_per_eV_per_atom": 0.27, "mean_states_per_eV_per_atom_in_ranges_from_the_fermi_level": {"−1.5 to 0 eV": 0.41, "−0.3 to 0 eV": 0.32, "0 to 0.3 eV": 0.23, "0 to 1.5 eV": 0.23}, "shares_at_the_fermi_level_percent": {"Sn 5p": 26, "Sn 5s": 23, "Se 4p": 22, "Sb 5p": 15, "S 3p": 8, "Sb 5s": 1, "the rest": 5}, "states_at_the_fermi_level_per_eV_per_atom_of_its_element": {"Sn 5s": 0.12, "Sn 5p": 0.14, "Sb 5s": 0.019, "Sb 5p": 0.5, "Se 4p": 0.24, "S 3p": 0.13}}, "structure": {"cell": {"a": 7.194, "b": 12.756, "c": 7.268, "beta": 109.3}, "sites": [["Sn", "4i", 0.2516, 0, 0.7417], ["Sn", "8j", 0.2476, 0.3289, 0.7603], ["Sb", "2a", 0, 0, 0], ["Se", "2d", 0, 0.5, 0.5], ["Se", "4h", 0, 0.1554, 0.5], ["S", "4g", 0, 0.3249, 0]], "relaxed_in": "r²SCAN+rVV10", "starting_structure": "a calculated one from the Alexandria database"}, "ground_state": {"method": "r²SCAN+rVV10", "program": "our DFT code", "energy_above_hull_meV_per_atom": 87, "magnetic_order": "none"}, "notes_on_the_results": {"notes": ["Part of Sn 5p lies far down, among the s bands, which pull its lower mark down to −12.4 eV, and can pull its centre too, which comes out at −4.32 eV, so neither is given as a value.", "Within 1.5 eV of the Fermi level the density of states, per eV and atom and averaged over about 0.1 eV, is highest (0.65) at the upper end of that range. Within 1.5 eV of the Fermi level it is lowest (0.017) at +0.60 eV."]}, "run_times": {"this_property": ["Our DFT code, r²SCAN+rVV10 single point with density of states (12 atoms, 180 k-points, 1,210-point k-mesh for the density of states): 62 s on 16 vCPUs (AMD EPYC)."]}}